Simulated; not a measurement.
{"formula": "Ba2BiScO5", "space_group": "Cmc2_1", "property": "relaxed structure and formation energy", "method": {"name": "r²SCAN", "program": "dft", "known_error": "On oxides and halides in our tests, it missed measured formation enthalpies by 0.07 eV per atom and volumes by 1% on average. Its competing phases and elements may have used any of our builds. Put on one zero, their energies agreed within 0.13 meV per atom in nine of ten, but about one magnetic run in fifty ended in another state."}, "notes": ["A learned potential took the relaxation's first steps, and DFT finished it. No distortion of lower symmetry was looked for, except any that an order of spins or orbitals brings, so the crystal may be unstable against one.", "The values with spin–orbit coupling rest on a further run, with no atom moved. All the others leave it out. In our tests on four compounds of Pb, formation energies lay 0.12 eV per atom below measured enthalpies on average without the coupling, and 0.03 below with it.", "The hull is built from a list of measured and predicted phases of these elements, in the same method. Most of those were relaxed by a learned potential and then loosely by DFT, which in a few left the potential's cell as it was.", "In our tests the cohesive energies of 22 transition metals missed by 0.4 eV per atom on average, and a compound carries its elements' errors in proportion.", "Without spin–orbit coupling, which lowers free atoms of Tl, Pb, Bi and Po, the cohesive energy is too high.", "A label such as Ba1 counts that element's sites, in the structure's order.", "Our list of phases has no other structure of this formula, so none was compared.", "With spin–orbit coupling a gap in r²SCAN is usually too narrow, so it needn't be nearer the real one than the gap without."], "values": {"formation_energy_eV_per_atom": -2.668, "energy_above_hull_meV_per_atom": 99, "cohesive_energy_eV_per_atom": 5.4, "band_gap_eV": 2.41, "gap_is_direct": false, "least_direct_gap_eV": 2.67, "density_g_per_cm3": 6.61, "volume_Å3_per_atom": 16.98, "magnetic_order": "none", "formation_energy_with_spin_orbit_eV_per_atom": -2.619, "band_gap_with_spin_orbit_eV": 2.14, "least_direct_gap_with_spin_orbit_eV": 2.38, "dimensions_of_bonding": 3, "is_polar": true, "nearest_neighbours_Å": {"Sc–O": 1.97, "Bi–O": 2.21, "Ba–O": 2.65}, "neighbours": {"Ba1": "8 O at 2.71 to 3.11 Å", "Ba2": "8 O at 2.65 to 3.18 Å", "Bi": "6 O (5 at 2.21 to 2.40 and 1 at 2.82 Å)", "Sc": "5 O at 1.97 to 2.30 Å [ScO₅ trigonal bipyramid]", "O1": "2 Sc at 2.07 Å, 1 Bi at 2.21 Å and 2 Ba at 3.11 and 3.18 Å", "O2": "2 Bi at 2.40 Å (98° apart) and 3 Ba (1 at 2.75 and 2 at 2.76 Å)", "O3": "1 Sc at 2.30 Å, 2 Bi at 2.37 Å and 3 Ba (2 at 3.01 and 1 at 3.06 Å)", "O4": "1 Sc at 2.02 Å, 4 Ba (2 at 2.71 and 2 at 3.00 Å) and 1 Bi at 2.82 Å", "O5": "1 Sc at 1.97 Å and 4 Ba (2 at 2.65 and 2 at 2.73 Å)"}, "shortest_distances_of_other_pairs_Å": {"Bi–Sc": 3.34, "Ba–Bi": 3.47, "Ba–Sc": 3.54, "Ba–Ba": 3.64, "Bi–Bi": 3.64, "Sc–Sc": 3.64}, "lowest_mixture_of_other_formulas": [{"formula": "Ba3Sc4O9", "space_group": "R-3", "share_of_atoms": 0.444, "formation_energy_eV_per_atom": -3.522, "structure_is_by_analogy": true}, {"formula": "Ba3Bi2O6", "space_group": "P-1", "share_of_atoms": 0.306, "formation_energy_eV_per_atom": -2.222, "structure_is_by_analogy": true}, {"formula": "Ba2Bi2O5", "space_group": "P2_1/c", "share_of_atoms": 0.25, "formation_energy_eV_per_atom": -2.091, "structure_is_from": "the Materials Project"}], "energy_above_that_mixture_meV_per_atom": 99}, "structure": {"cell": {"a": 3.636, "b": 15.029, "c": 11.19}, "sites": [["Ba", "4a", 0, 0.1057, 0], ["Ba", "4a", 0, 0.1351, 0.3874], ["Bi", "4a", 0, 0.2118, 0.6801], ["Sc", "4a", 0, 0.4712, 0.2291], ["O", "4a", 0, 0.0655, 0.6557], ["O", "4a", 0, 0.286, 0.0397], ["O", "4a", 0, 0.3293, 0.3048], ["O", "4a", 0, 0.3995, 0.6796], ["O", "4a", 0, 0.4932, 0.8986]], "relaxed_in": "r²SCAN", "before_relaxation": {"source": "a calculated one from the Alexandria database", "space_group": "Cmc2_1", "cell": {"a": 3.702, "b": 14.771, "c": 11.559}, "sites": [["Ba", "4a", 0, 0.1024, 0], ["Ba", "4a", 0, 0.1412, 0.3843], ["Bi", "4a", 0, 0.2132, 0.673], ["Sc", "4a", 0, 0.4734, 0.2304], ["O", "4a", 0, 0.0576, 0.6587], ["O", "4a", 0, 0.2834, 0.0342], ["O", "4a", 0, 0.325, 0.2978], ["O", "4a", 0, 0.3912, 0.6802], ["O", "4a", 0, 0.4921, 0.8952]]}}, "notes_on_the_results": {"notes": ["Through its 8 O, Ba1 shares faces with 3 Ba, edges with 3 Ba, 3 Bi and 4 Sc, and corners with 4 Ba and 3 Bi. Through its 8 O, Ba2 shares faces with 3 Ba and 1 Bi, edges with 3 Ba, 2 Bi and 2 Sc, and corners with 4 Ba, 2 Bi and 3 Sc. Through its 6 O, Bi shares a face with 1 Ba, edges with 5 Ba, 2 Bi and 2 Sc, and corners with 5 Ba and 1 Sc. Through its 5 O, Sc shares edges with 6 Ba and 2 Bi, and corners with 3 Ba, 1 Bi and 2 Sc (Sc–O–Sc 123°).", "The formation energy is relative to bcc Ba, rhombohedral Bi, hcp Sc (ferromagnetic in r²SCAN, unlike the real metal; the moments lower that metal by about 40 meV per Sc atom) and O₂ molecules.", "No moments survive from a start with parallel spins.", "The band gap is indirect, from the zone-boundary point k = (0.5, 0.5, 0) to Γ. The least direct gap lies at a point near k = (0, 0.3, 0). Here k is in the reciprocal axes of the conventional cell.", "Without spin–orbit coupling, a wide gap in r²SCAN of an oxide of Bi is typically within about 10% of the measured edge of absorption."]}, "run_times": {"relaxation_and_ground_state": ["The learned potential PET-MAD, first guess at the structure, which DFT may not use (18 atoms): 18 s on 4 vCPUs (AMD EPYC).", "r²SCAN single point, 3 runs (18 atoms): from 11 s (24 k-points) to 25 s (144 k-points) on 4 vCPUs (AMD EPYC), summing to 61 s.", "r²SCAN relaxation (18 atoms, 40 k-points, 8 steps): 14 s on 16 vCPUs (AMD EPYC).", "r²SCAN single point with band energies (18 atoms, 40 k-points, bands at 66 k-points): 12 s on 16 vCPUs (AMD EPYC).", "r²SCAN single point with band energies, 3 runs (18 atoms, 40 k-points): from 17 s (bands at 7 k-points) to 24 s (bands at 18 k-points) on 4 vCPUs (AMD EPYC), summing to 65 s.", "r²SCAN+SOC single point with band energies, 2 runs (18 atoms, 24 k-points): 18 s (bands at 14 k-points) and 30 s (with a search for the band edges over many further k-points) on 16 vCPUs (AMD EPYC).", "Together these used 29 vCPU-minutes."]}}